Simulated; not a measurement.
{"formula": "Cd3BeTe4", "space_group": "I-42m", "property": "point defect", "of": {"defect": "Li on Cd's site", "site": ["Cd", "2a", 0, 0, 0]}, "method": {"name": "HSE06 supercell at one k-point, with the atoms held where r²SCAN+rVV10 left them after a search in PBEsol, and corrected for its size", "program": "VASP 6.6.1, with our DFT code for the band gap and the permittivities, and pydefect 0.10.1 for the correction"}, "notes": ["Only the nearest neighbours are listed, so longer bonds may be left out.", "A shallow level's depth isn't the hybrid's own, since the model takes its mass and permittivity from the study in r²SCAN.", "The remaining notes are on the crystal's structure and ground state.", "The gap in r²SCAN+rVV10 is typically 20 to 30% too narrow, by our tests.", "With spin–orbit coupling a gap in r²SCAN+rVV10 is usually too narrow, so it needn't be nearer the real one than the gap without."], "caution": "Some of these results are doubtful; see the notes after them.", "values": {"host_band_gap_eV": 2.07, "stable_charges": [0, -1], "transition_levels": [{"charges": "0/-1", "above_valence_band_eV": 0.06, "below_conduction_band_eV": 2.01, "kind": "shallow acceptor"}]}, "structure": {"cell": {"a": 6.305, "c": 12.496}, "sites": [["Cd", "2a", 0, 0, 0], ["Cd", "4d", 0, 0.5, 0.25], ["Be", "2b", 0, 0, 0.5], ["Te", "8i", 0.2248, 0.2248, 0.3857]], "relaxed_in": "r²SCAN+rVV10", "starting_structure": "a calculated one from the Alexandria database"}, "ground_state": {"method": "r²SCAN+rVV10", "program": "our DFT code", "energy_above_hull_meV_per_atom": 15, "magnetic_order": "none"}, "notes_on_the_results": {"notes": ["Charges from +1 to −1 were calculated, in a supercell of 48 atoms whose images lie 11.8 Å apart. There, at one mean-value k-point, away from Γ, VASP relaxed nine defect structures with PBEsol, and then, with r²SCAN+rVV10, the best at each charge that the defect held. A relaxation stops, often at its first step in the second functional, once it is predicted to gain under 4 meV more in the first or 8 meV in the second, and that gain is counted. One that runs out of steps may have up to 50 meV left. The size correction (after Kumagai and Oba) uses a static permittivity of 10.1 to 10.4 by axis. Of two sites it is on the one that is lowest at a charge of −1, by 0.08 eV in PBEsol. Its other charges were started only there, and on another site its levels may differ.", "VASP then ran HSE06 on two of the defect's structures and on the perfect cell, with the atoms held. Those are the states that were stable in r²SCAN or might become so, and the hybrid hasn't tested any other charge. The valence-band top is the perfect cell's highest level, moved by r²SCAN's step from its k-point to the true top, and the gap of 2.1 eV is HSE06's by our DFT code. These values leave out spin–orbit coupling, which narrows the ground state's gap by 0.27 eV.", "As the Fermi level rises through the gap, the defect's charge goes from 0 to −1. (0/−1) is shallow: no deeper state of its hole was found, and a hydrogen-like model with a calculated band mass of 0.44 free-electron masses binds it by roughly 0.057 eV. No positive state was found to be stable in the gap.", "Counting from the valence-band top, the study from r²SCAN+rVV10's energies, in the same gap, has (0/−1) shallow, about 0.057 eV from the valence-band top by a hydrogen-like model.", "At a charge of −1, it has 4 Te at 2.76 Å, where Cd had 4 Te at 2.84 Å.", "In HSE06 some of the charge is in a band at a charge of 0, so that state is left out.", "These further numbers aren't settled. A state at a charge of 0 isn't counted, since some of the charge is in a band. If it is counted, then by HSE06's own states, at 0 and −1, (0/−1) lies 0.16 eV above the valence-band top. The energy of so spread a hole depends on the cell. At its one k-point, the perfect crystal's highest filled level lies 0.12 eV below the valence-band top, and the hole gains up to 0.09 eV by exchange with itself."], "on_the_method": {"known_error": "Only two deep acceptors' levels were checked, which were 0.06 and 0.13 eV deeper than measured."}}, "run_times": {"this_property": ["Our DFT code, r²SCAN single point, 2 runs (8 atoms): 8 s (36 k-points) and 11 s (147 k-points) on 4 vCPUs (AMD EPYC).", "Our DFT code, r²SCAN single point with band energies, 2 runs (8 atoms, 36 k-points): 7 s (bands at 3 k-points) and 16 s (bands at 39 k-points) on 4 vCPUs (AMD EPYC).", "Our DFT code, HSE06 single point with band energies (8 atoms, 75 k-points, bands at 2 k-points): 69 s on 16 vCPUs (AMD EPYC).", "Our DFT code, r²SCAN single point with band energies (8 atoms, 75 k-points, bands at 4 k-points): 9 s on 4 vCPUs (AMD EPYC).", "Our DFT code, r²SCAN DFPT Γ-point phonons, permittivity and Born charges with their ground state (8 atoms, 75 k-points, 6×6×6 k-mesh for the density and further k-points of its own for the field's response): 51 s on 16 vCPUs (AMD EPYC).", "pydefect, finite-size charge corrections, 9 runs: 2 s each on 4 vCPUs (AMD EPYC), summing to 18 s.", "Its runs, timed or not, include those on the perfect crystal, and the semilocal search for the defect's structures."]}}